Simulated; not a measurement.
{"material": "amorphous SiO₂/largely crystalline HfO₂ with an oxide layer of 75% Dy and 25% Na", "family": "dipole layers between amorphous silica and largely crystalline hafnia", "design": {"dopant": "Na", "codopant": "Dy", "share": 75}, "added_cations_1e14_per_cm2": {"Dy": 5.44, "Na": 1.81}, "method": "Learned potentials made this structure. NEP89 quenched the two films, and PET-MAD relaxed them, and then, with every mass set to 25 u, melted the middle of the stack at 5000 K, held it at 3200 K for 4.5 ps, cooled it to 1400 K in 9 ps and then to 100 K, and relaxed it. r²SCAN in our DFT code at 500 eV (PAW, Γ point, dipole correction) then relaxed it for up to 12 steps, towards 0.12 eV/Å. Atoms tagged 0 stayed where the potentials put them, and those tagged 2 moved as one body. The undoped stacks' and crystalline oxides' values were calculated beforehand in our DFT code, with the same PAW files. A threshold shift is the vacuum step of a blank, which is the same stack with a layer of HfO₂, less this stack's. The learned potential is poor for open 4f shells, so it melted Y in place of Dy, and only the DFT relaxation tells the two apart. There Dy is trivalent, with its 4f electrons held in the core, so their levels are left out of the gap.", "check_against_measurements": "This method missed its check: for six elements, differences between mean shifts were 0.32 V off, where 0.25 was allowed and predicting no change gives 0.44. That supports a large change's direction, and not its size. The other quantities are unchecked. Measured with Dy alone, in other stacks: about −0.25 V from a 1 nm cap, of which an unknown share reached the interface (Van Elshocht et al., Journal of Vacuum Science and Technology B 27, 209, 2009). No measured shift was compared for Na.", "limits": "There is no silicon channel, gate metal or fixed charge, and the layer was put at the interface by hand. The potentials have no explicit long-range electrostatics. PET-MAD's energies favour large dipoles more than r²SCAN's do, so it probably exaggerates differences between layers. The slab's free faces can set its gap. The melt's height is fixed by an assumed volume for each oxide, which the added thickness mostly repeats.", "note": "This is one small glass. Its step scatters from glass to glass by 0.6 to 1.2 V, depending on the layer, so only the mean of many is a prediction. A state's shares are as our DFT code divides it among the atoms, and another division would give other shares.", "caution": "Some of these results are doubtful; see the notes after them.", "zero_of_the_shifts": "The blank only adds HfO₂ to HfO₂, which should shift nothing, yet its vacuum step lies 0.26 ± 0.05 V from that of the stack with no layer, for an unknown cause. So the zero of these shifts is unsure by about that much, and those from the blank were mostly more negative than the measured ones.", "threshold_shift_of_all_cells_V": {"mean": -0.84, "standard_error": 0.089, "cells": 127, "mean_from_the_stack_with_no_layer": -0.579}, "r2SCAN": {"vacuum_step_hafnia_less_silica_eV": -0.585, "slab_gap_eV": 4.02, "highest_filled_state_shares": {"O": 0.95, "Si": 0.0, "Hf": 0.05, "Dy": 0.0, "Na": 0.0}, "lowest_empty_state_shares": {"O": 0.61, "Si": 0.28, "Hf": 0.01, "Dy": 0.07, "Na": 0.03}, "threshold_shift_V": -0.877, "largest_force_left_eV_per_angstrom": 0.101, "dopants": {"Dy": {"effective_coordination_number": 4.87, "oxygen_bond_angstrom": 2.233, "share_of_its_oxygens_on_Si": 0.39, "share_of_its_oxygens_on_Hf": 0.61}, "Na": {"effective_coordination_number": 4.21, "oxygen_bond_angstrom": 2.461, "share_of_its_oxygens_on_Si": 0.89, "share_of_its_oxygens_on_Hf": 0.0}}, "Si_O_Si_bridges": 44, "oxygens_on_one_Si": 8, "O_O_bonds": 0}, "structure_from_the_learned_potentials": {"cell_angstrom": [10.5, 10.5, 29.0], "elements": "O Si O O O O O O O O O O O Si Si Si O O Si Si O O O O Si Si O Si Si O Si O Si O O O O Si O Si Si O O O Si O O O O O Si O O O O O O O Si O Si O Si O O Si Si Si Si O O O Hf O O Hf Hf O O O O O O O O O O O O Hf O O O Hf O Hf O O O O O O Hf O Hf O O Hf Hf Hf O O Hf O O O Hf Hf O O O O Hf O Hf Hf O Hf O Hf O Hf O O Hf Hf O O O Hf O O O Hf O Dy O O O Dy O O O Dy Dy Dy O Dy O O Na Na", "tags": "011001110001000011001101111100011001001110000010100101100001111000110011111211222221112122211112112122211122112122221122112121221122211222111212111111111111111111", "positions_angstrom": [[9.02, 7.674, 6.308], [9.609, 9.705, 13.561], [2.811, 4.559, 9.898], [6.569, 7.898, 8.918], [5.704, 0.952, 7.96], [2.507, 6.732, 11.255], [9.538, 3.499, 12.928], [2.731, 1.842, 9.687], [7.184, 9.766, 6.371], [5.627, 4.313, 5.742], [6.888, 3.154, 7.627], [5.726, 4.463, 14.363], [9.786, 10.264, 6.268], [10.114, 6.482, 6.646], [3.222, 9.884, 6.589], [6.782, 3.162, 5.999], [2.191, 0.568, 13.159], [7.142, 6.494, 13.504], [4.653, 4.762, 7.008], [9.652, 3.538, 6.283], [4.85, 6.355, 10.144], [1.169, 3.007, 11.397], [3.261, 10.345, 8.141], [5.876, 2.781, 9.95], [5.894, 5.496, 13.135], [3.202, 6.166, 9.888], [1.974, 9.978, 10.585], [3.026, 6.934, 12.824], [9.175, 4.836, 8.905], [6.327, 1.685, 5.508], [5.993, 0.391, 6.436], [7.294, 10.355, 10.391], [1.865, 9.788, 12.269], [0.166, 2.249, 6.142], [3.303, 5.57, 6.584], [2.228, 6.097, 13.918], [5.41, 5.811, 7.974], [2.508, 6.942, 7.001], [7.16, 7.267, 16.019], [5.603, 3.023, 11.494], [7.76, 8.866, 9.679], [2.224, 7.022, 8.593], [3.272, 8.268, 6.508], [9.987, 6.098, 8.238], [8.67, 9.215, 6.799], [1.891, 0.118, 5.967], [0.311, 9.249, 12.492], [4.352, 3.371, 7.845], [6.584, 1.864, 12.152], [10.084, 5.055, 5.836], [0.534, 0.724, 6.671], [9.766, 4.394, 10.339], [1.067, 7.062, 6.289], [2.882, 8.597, 12.91], [4.643, 6.554, 12.969], [8.748, 9.251, 8.42], [8.274, 3.358, 5.427], [9.363, 3.619, 7.866], [5.638, 2.512, 8.433], [3.968, 2.97, 11.724], [7.87, 0.936, 11.509], [6.138, 4.519, 11.855], [10.009, 3.194, 11.444], [4.597, 10.316, 5.868], [0.81, 0.624, 8.3], [6.348, 6.304, 9.174], [2.638, 3.115, 10.69], [8.175, 7.012, 14.738], [2.168, 0.381, 9.19], [7.698, 5.417, 9.169], [8.393, 8.011, 10.833], [9.071, 1.896, 10.941], [0.206, 7.758, 18.381], [4.983, 9.418, 17.662], [7.114, 9.037, 19.745], [1.959, 0.889, 23.14], [1.896, 10.429, 19.412], [0.262, 6.292, 19.799], [3.708, 7.287, 23.572], [3.708, 10.094, 23.513], [7.207, 10.096, 23.52], [7.21, 2.038, 23.571], [3.709, 4.845, 23.518], [8.983, 1.364, 17.889], [7.262, 3.752, 19.902], [6.063, 4.381, 17.762], [8.949, 4.892, 21.564], [1.877, 9.034, 17.919], [8.957, 7.613, 21.757], [8.958, 0.891, 23.143], [5.457, 10.14, 21.559], [5.74, 0.079, 14.596], [1.78, 6.477, 17.736], [5.335, 0.009, 19.324], [5.409, 1.762, 17.636], [1.959, 6.139, 23.145], [5.507, 6.868, 18.136], [7.415, 2.691, 15.952], [8.948, 10.14, 21.558], [0.178, 1.034, 19.741], [7.206, 4.847, 23.526], [5.458, 4.891, 21.563], [5.46, 0.89, 23.144], [10.24, 0.086, 14.724], [5.526, 5.232, 19.486], [3.84, 7.355, 16.15], [3.708, 2.035, 23.57], [0.209, 3.476, 22.045], [0.116, 2.516, 18.305], [1.98, 5.133, 19.47], [1.956, 4.887, 21.562], [3.632, 6.304, 19.598], [3.71, 8.725, 22.042], [1.959, 2.361, 21.753], [5.459, 7.612, 21.759], [1.956, 10.136, 21.557], [3.602, 7.789, 18.172], [8.993, 5.142, 19.466], [0.206, 10.095, 23.51], [0.209, 7.287, 23.57], [3.689, 9.055, 19.897], [0.224, 9.009, 19.944], [0.209, 8.724, 22.04], [1.667, 1.309, 17.659], [7.209, 3.481, 22.047], [8.862, 10.465, 19.403], [7.21, 7.289, 23.573], [3.709, 3.476, 22.044], [0.176, 3.74, 19.95], [7.27, 2.632, 18.032], [0.21, 2.036, 23.569], [8.957, 6.142, 23.148], [5.461, 2.363, 21.758], [1.761, 3.842, 17.946], [7.423, 7.694, 18.165], [5.46, 6.14, 23.148], [8.959, 2.364, 21.756], [0.207, 4.846, 23.516], [3.507, 1.229, 15.876], [3.451, 2.484, 17.772], [3.791, 3.772, 19.664], [1.958, 7.61, 21.755], [3.756, 4.016, 16.295], [7.208, 8.73, 22.044], [9.26, 5.892, 15.071], [5.334, 5.709, 16.176], [9.077, 3.889, 17.859], [7.09, 1.05, 19.475], [0.613, 3.289, 15.582], [9.079, 3.757, 14.998], [3.591, 1.08, 19.389], [9.092, 6.566, 17.936], [8.801, 8.39, 14.124], [5.51, 2.123, 15.153], [1.904, 5.134, 15.878], [1.426, 1.331, 15.07], [7.322, 6.32, 19.711], [4.261, 9.609, 15.538], [8.441, 0.04, 12.742], [9.049, 9.055, 17.956], [6.904, 8.683, 12.577], [0.081, 7.626, 10.478]]}, "structure_after_r2SCAN": {"cell_angstrom": [10.5, 10.5, 29.0], "elements": "O Si O O O O O O O O O O O Si Si Si O O Si Si O O O O Si Si O Si Si O Si O Si O O O O Si O Si Si O O O Si O O O O O Si O O O O O O O Si O Si O Si O O Si Si Si Si O O O Hf O O Hf Hf O O O O O O O O O O O O Hf O O O Hf O Hf O O O O O O Hf O Hf O O Hf Hf Hf O O Hf O O O Hf Hf O O O O Hf O Hf Hf O Hf O Hf O Hf O O Hf Hf O O O Hf O O O Hf O Dy O O O Dy O O O Dy Dy Dy O Dy O O Na Na", "tags": "011001110001000011001101111100011001001110000010100101100001111000110011111211222221112122211112112122211122112122221122112121221122211222111212111111111111111111", "positions_angstrom": [[9.02, 7.674, 6.308], [9.528, 9.707, 13.443], [2.84, 4.561, 9.901], [6.569, 7.898, 8.918], [5.704, 0.952, 7.96], [2.414, 6.78, 11.132], [9.549, 3.43, 12.887], [2.746, 1.841, 9.685], [7.184, 9.766, 6.371], [5.627, 4.313, 5.742], [6.888, 3.154, 7.627], [5.856, 4.577, 14.145], [9.786, 10.264, 6.268], [10.114, 6.482, 6.646], [3.222, 9.884, 6.589], [6.782, 3.162, 5.999], [2.081, 0.478, 13.128], [6.933, 6.704, 13.015], [4.653, 4.762, 7.008], [9.652, 3.538, 6.283], [4.819, 6.4, 10.131], [1.174, 3.007, 11.376], [3.261, 10.345, 8.141], [5.851, 2.683, 9.947], [5.784, 5.578, 12.882], [3.18, 6.195, 9.834], [1.956, 9.985, 10.545], [2.794, 6.933, 12.716], [9.175, 4.836, 8.905], [6.327, 1.685, 5.508], [5.993, 0.391, 6.436], [7.287, 10.407, 10.354], [1.748, 9.755, 12.166], [0.166, 2.249, 6.142], [3.303, 5.57, 6.584], [1.702, 6.174, 13.559], [5.41, 5.811, 7.974], [2.508, 6.942, 7.001], [6.691, 7.365, 15.491], [5.586, 3.04, 11.451], [7.762, 8.876, 9.683], [2.224, 7.022, 8.593], [3.272, 8.268, 6.508], [9.987, 6.098, 8.238], [8.67, 9.215, 6.799], [1.891, 0.118, 5.967], [0.213, 9.193, 12.383], [4.352, 3.371, 7.845], [6.642, 1.973, 12.13], [10.084, 5.055, 5.836], [0.534, 0.724, 6.671], [9.794, 4.471, 10.357], [1.067, 7.062, 6.289], [2.794, 8.595, 12.809], [4.332, 6.365, 13.02], [8.748, 9.251, 8.42], [8.274, 3.358, 5.427], [9.363, 3.619, 7.866], [5.638, 2.512, 8.433], [3.962, 2.951, 11.747], [7.884, 1.02, 11.41], [6.04, 4.587, 11.623], [10.016, 3.203, 11.395], [4.597, 10.316, 5.868], [0.81, 0.624, 8.3], [6.348, 6.304, 9.174], [2.646, 3.12, 10.671], [7.852, 7.106, 14.371], [2.168, 0.381, 9.19], [7.698, 5.417, 9.169], [8.342, 8.051, 10.873], [9.071, 1.968, 10.79], [-0.343, 8.081, 17.795], [4.473, 9.64, 17.085], [6.551, 9.313, 19.169], [1.418, 1.207, 22.569], [1.385, 10.73, 18.854], [-0.29, 6.637, 19.24], [3.167, 7.606, 23.001], [3.167, 10.413, 22.942], [6.666, 10.415, 22.949], [6.669, 2.356, 23.0], [3.168, 5.164, 22.947], [8.478, 1.648, 17.415], [6.719, 4.072, 19.344], [5.348, 4.496, 17.215], [8.408, 5.21, 20.993], [1.365, 9.328, 17.356], [8.417, 7.932, 21.186], [8.417, 1.21, 22.572], [4.916, 10.458, 20.988], [5.224, 0.155, 14.054], [1.207, 6.758, 17.164], [4.823, 0.263, 18.754], [4.905, 1.917, 17.198], [1.418, 6.458, 22.574], [4.957, 7.059, 17.509], [6.927, 2.584, 15.568], [8.407, 10.459, 20.987], [-0.305, 1.341, 19.175], [6.666, 5.166, 22.955], [4.917, 5.21, 20.992], [4.919, 1.208, 22.573], [10.21, -0.055, 14.666], [4.969, 5.494, 18.917], [3.295, 7.643, 15.575], [3.168, 2.354, 22.999], [-0.332, 3.794, 21.474], [-0.402, 2.832, 17.717], [1.416, 5.492, 18.942], [1.415, 5.206, 20.991], [3.094, 6.603, 19.02], [3.17, 9.044, 21.47], [1.418, 2.679, 21.182], [4.918, 7.931, 21.188], [1.415, 10.454, 20.986], [3.093, 8.091, 17.593], [8.447, 5.45, 18.891], [-0.334, 10.414, 22.939], [-0.331, 7.606, 22.999], [3.167, 9.344, 19.322], [-0.327, 9.327, 19.361], [-0.332, 9.043, 21.469], [1.212, 1.623, 17.15], [6.668, 3.799, 21.476], [8.376, 10.737, 18.859], [6.669, 7.608, 23.002], [3.168, 3.795, 21.473], [-0.401, 4.076, 19.356], [6.726, 2.832, 17.602], [-0.33, 2.355, 22.998], [8.416, 6.46, 22.577], [4.92, 2.682, 21.187], [1.312, 4.139, 17.491], [6.851, 7.969, 17.601], [4.919, 6.459, 22.577], [8.418, 2.683, 21.185], [-0.333, 5.164, 22.944], [3.08, 1.444, 15.474], [3.008, 2.799, 17.344], [3.283, 4.06, 19.167], [1.418, 7.928, 21.184], [3.113, 4.237, 15.647], [6.667, 9.048, 21.473], [8.95, 5.983, 14.672], [4.683, 5.887, 15.617], [8.45, 4.182, 17.266], [6.592, 1.316, 19.016], [-0.104, 3.364, 15.518], [8.426, 3.868, 14.751], [3.078, 1.371, 18.891], [8.555, 6.862, 17.376], [8.578, 8.486, 13.922], [5.054, 2.164, 14.737], [1.154, 5.289, 15.475], [1.012, 1.598, 14.808], [6.763, 6.608, 19.119], [3.556, 9.809, 14.871], [8.48, 0.206, 12.67], [8.484, 9.338, 17.388], [6.522, 9.206, 12.705], [-0.222, 7.049, 11.223]]}, "notes_on_the_results": {"known_limit": "Where our DFT code holds a lanthanide's 4f shell in the core, it uses pslibrary's PAW files with an added f projector. That projector was set by agreement with VASP, so a repeat in VASP isn't wholly independent. "}, "run_times": ["melt and quench of 2 cells with the learned potential PET-MAD, 64 runs (162 atoms): 2,286 to 7,151 s each on 4 vCPUs (AMD EPYC, Intel Xeon).", "r²SCAN relaxation in our DFT code, 127 runs (162 atoms): 120 to 1,140 s each on 16 vCPUs (AMD EPYC, Intel Xeon).", "HSE06 single point in our DFT code, 4 runs (162 atoms): 818 to 1,476 s each on 16 vCPUs (Intel Xeon)."]}